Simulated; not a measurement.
{"title": "HBr breaking the Ge–Ge back bond of (*Ge)₂GeBr₂, on Ge(100)-(2×1), with one H on each dimer atom (after 1 HBr)", "sort": "cleavage of a back bond", "process": "chemical etching, by neutral molecules or atoms in a vacuum, with no ions, light or solvent", "equation": "(*Ge)₂GeBr₂ + HBr(g) → (*Ge)GeBr₃ + *GeH", "notation": "A star marks an atom that is bound to the rest of the solid, a dot a dangling bond, and (g) one molecule or atom in the gas.", "surface": "Ge(100)-(2×1), with one H on each dimer atom. On the reacting Ge atom, Br took the place of H. The surface had already been through (*Ge)₂(*GeH)GeBr + HBr(g) → (*Ge)₂GeBr₂ + *GeH₂. Each earlier step gave the lowest such product that a search found, whatever its barrier.", "molecules": ["HBr, hydrogen bromide"], "series": [{"series": "A molecule breaks one of a surface atom's bonds (the proton's relay: none; the surface: Ge(100)-(2×1), with one H on each dimer atom; the site: 1; the bond: to *Ge (a back bond); the atom's end groups: Br₂; the atom's bonds to the solid: 2; the earlier steps: 1 × HBr)", "what_changes": "the etchant", "here": "HBr"}, {"series": "A molecule breaks one of a surface atom's bonds (the etchant: HBr; the proton's relay: none; the atom's end groups: Br₂; the atom's bonds to the solid: 2; the earlier steps: 1 × HBr; the kind of bond: one to the solid)", "what_changes": "the surface and its site, and where an atom has unlike bonds the one that breaks", "here": "Ge(100)-(2×1), with one H on each dimer atom; site 1; (*Ge)₂GeBr₂; bond to *Ge (a back bond)"}, {"series": "A molecule breaks one of a surface atom's bonds (the etchant: HBr; the proton's relay: none; the surface: Ge(100)-(2×1), with one H on each dimer atom; the site: 1; the atom's end groups at first: Br; the kind of bond: one to the solid; the earlier steps' gas: HBr)", "what_changes": "the number of earlier steps on that atom, and where an atom has unlike bonds the one that breaks", "here": "1, (*Ge)₂GeBr₂, bond to *Ge (a back bond)"}, {"series": "A molecule breaks one of a surface atom's bonds (the etchant: HX; the proton's relay: none; the surface: Ge(100)-(2×1), with one H on each dimer atom; the site: 1; the bond: to *Ge (a back bond); the atom's end groups: X₂; the atom's bonds to the solid: 2; the earlier steps: 1 × HX)", "what_changes": "the halogen X", "here": "Br"}], "method": {"slab": "The slab was cut from the bulk crystal, with 7 atomic layers and an H-capped back. The lowest 2 layers and their H are held. For this record DFT relaxed all but the 32 held atoms of the slab's 82 (Ge₅₆H₂₄Br₂), in a periodic cell of 11.31 by 11.31 Å at 90° (1.28 nm²) that is 27.5 Å high. The cell's sides and the held atoms' places were set beforehand, with our DFT code, another plane-wave PAW code.", "dft": "Plane-wave PAW DFT in VASP 6.6.1, with a cutoff of 500 eV, a 2×2 mesh of k-points shifted from Γ by 0.5 and 0.5 of a step, Gaussian smearing of 0.01 eV and a dipole correction. Each gas is one molecule in a box, at the same cutoff. The PAW datasets are VASP's Br_GW, Ge_GW, Ge_d and H_GW, whose projectors are applied in real space on slabs. Of an element's two, the one with the d shell as valence is for its atoms in the bonds that the search named, those that leave, those bound to N, O or F before the step, and a gas's. Structures were converged on r²SCAN+rVV10's own forces, to 0.03 eV/Å unless a doubt says otherwise, by our optimiser, in which a learned potential only chooses the next point. Each energy is then a single point from a fresh start, with its total moment held at a whole number. Where a closed shell on a slab had orbitals that polarise easily, or a narrow gap, a start with opposed moments was tried too, and a triplet if that won, if the gap was narrow or, in r²SCAN+rVV10, if one atom had filled and empty levels close together. A molecule with a small gap was tried at other total moments. Other methods began from r²SCAN+rVV10's moments, and on a slab kept an open shell's total. The lowest state is given, and that search can miss a lower one. The values in HSE06-D3(BJ), rev-vdW-DF2 and RPBE are such single points on r²SCAN+rVV10's structures, and not those methods' own minima or saddles. RPBE has no dispersion term, so can put a state that dispersion binds, as it does a large adsorbed molecule, far too high. Short launches in RPBE start each run, seed its spins, and print the charges of r²SCAN+rVV10's orbitals, which they then hold still. Their energies and forces, of which VASP can warn, aren't used. HSE06's exact exchange is on VASP's coarser grid (PRECFOCK = Fast), which by an estimate puts about 1% of such cases off by 0.02 to 0.05 eV, or over 10% of a small value.", "search": "Paths were searched with the potential PET-MAD (PET-MAD-S 1.6, learned from r²SCAN without spin), with D3(BJ) added. From 2 choices of reacting atoms it relaxed 293 poses with the bonds half made, tried to climb from 11 of them to saddles, and drove the bonds from 30 other starts, and found 28 paths, repeats included. 2 of the lowest paths were then tried in DFT. A path, or another reaction altogether, may exist. Beside those counts, a second search from 27 new starts, with another learned potential, offered DFT no further path.", "zero_point_terms": "They are harmonic, from the vibrations of 11 atoms at and around the reacting bonds, with all the others held. DFT's are from central differences of 0.03 Å, which soften the turning of an X–H, so that a free H₂'s or HF's reads up to about 200i cm⁻¹. "}, "known_errors": ["Where 17 saddles from the same search were set against experiments, mostly for small molecules on silicon and metals, r²SCAN+rVV10's energy from the gas was off by 0.38 eV on average (70% of their mean size), and too low in 16. Against seven measured activation energies of eliminations from silanes, halodisilanes and germanes in the gas, r²SCAN+rVV10 with zero-point terms was off by 0.18 eV on average (8%), and missed our mark on the changes between like reactions (0.28 eV off, or about 100% of their mean size). On those molecules ωB97M-V (7%) and CCSD(T) (5%) met our marks. The highest step of one atom's removal didn't predict the measured activation energies of eight whole etches of Si and SiO₂, and missed our mark. Three of those, all by halogens or their atoms, had a stage for which no path to a stable product was found, and the other five were off by 0.8 eV on average (about 80%). These checks, and any counts of repeated searches, are from calculations in our DFT code, another code. The quickest 26 of 28 steps that were searched afresh in both codes had the same sort of outcome, though in one a search found only a part of the path. Their r²SCAN+rVV10 barriers and other energies differed by a mean 0.018 eV (under 2%), and by at most 0.05 eV but for two reaction energies (0.13 and 0.28 eV), whose searches probably found different products. The other 2 weren't compared.", "In a random 44 steps with a whole barrier, a harder search from another seed moved that by a mean 0.04 eV (3%), and lowered no highest saddle by over 0.05 eV, but in two it found only a barrier 0.3 or 0.5 eV (5 or 48%) higher. Of eight with a partial or stray path, it lowered one by 1.05 eV (75% of those barriers' mean). Of 11 with no barrier, it gave a saddle in one. ", "Energies are electronic ones, extrapolated to no smearing, with no zero-point, thermal or entropy terms and no spin–orbit coupling. They hold for this slab and coverage, and the slab's size wasn't varied for this case.", "A surface that earlier steps prepared may not be in its lowest form. "], "reacting_bonds": {"mechanism_searched": "The reacting Ge atom gains Br, and the Ge atom from which it parts gains H.", "where_the_product's_search_began": "directly", "bonds_to_form": ["Ge49–Br83", "Ge42–H84"], "bonds_to_break": ["Br83–H84", "Ge49–Ge42"]}, "outcome": "No path for this step was found, so the barrier is unknown. The search ended thus: “A fragment took another site first.” The product is the lowest that a separate search with the potential found, relaxed by DFT.", "values": [{"quantity": "barrier", "definition": "No path was found.", "eV": null}, {"quantity": "adsorption energy", "definition": "The energy of the adsorbed complex less that of the reactants apart. It's negative where the gas binds, before it reacts. Only places near the reacting sites were searched.", "eV": {"r²SCAN+rVV10": -0.22, "HSE06-D3(BJ)": -0.29, "rev-vdW-DF2": -0.24, "RPBE": 0.0}, "agreement": "The slab's 3 methods with dispersion agree on the sign, and span 0.07 eV, or 32% of r²SCAN+rVV10's value.", "zero_point_term_to_add_eV": {"r²SCAN+rVV10": 0.02}}, {"quantity": "reaction energy", "definition": "The energy of the surface after the step less that of the reactants apart. It's negative where the step releases energy.", "eV": {"r²SCAN+rVV10": -0.29, "HSE06-D3(BJ)": -0.25, "rev-vdW-DF2": -0.28, "RPBE": 0.05}, "agreement": "The slab's 3 methods with dispersion agree on the sign, and span 0.04 eV, or 14% of r²SCAN+rVV10's value. RPBE, without dispersion, has the opposite sign to r²SCAN+rVV10.", "zero_point_term_to_add_eV": {"r²SCAN+rVV10": 0.05}}], "states": {"about": "All of these are r²SCAN+rVV10's, unless a key names another method. An atom's number is its place in the cell, and a bonded neighbour is any atom within about 1.3 times the sum of the covalent radii, which at a saddle can be a mere contact. Energies count from the surface before the step, with any arriving gas far away. Stiff vibrations are the harmonic ones above 1300 cm⁻¹, of the atoms around the reacting bonds alone. A slab's gap and edges are those of the whole thin slab at its k-points, surface states and underside included, so they aren't the material's own. Those points omit Γ, so they can overstate even the slab's gap, and serve only to compare states. Where a molecule has no bound empty level, its LUMO is a state of its box. The dipole is the whole cell's, and is positive where its positive end is on top. Bader's charges are left out where their basins were doubtful, and on a slab with covalent bonds between like atoms, where their signs can mislead. Hirshfeld's are on another scale, and are usually several times smaller. ", "in_order": [{"state": "the surface before the step", "is": "a minimum", "lengths_Å": {"Ge49–Ge42": 2.44}, "stiff_vibrations_per_cm": [2090], "bonded_neighbours_Å": {"Ge42": "Ge49 2.44, Ge50 2.44, Ge37 2.45, Ge34 2.47", "Ge49": "Br80 2.33, Br81 2.34, Ge42 2.44, Ge41 2.44"}, "hirshfeld_charges_e": {"Ge42": -0.01, "Ge49": 0.15}, "gap_eV": {"r²SCAN+rVV10": 1.48, "HSE06-D3(BJ)": 1.85}, "band_edges_from_the_vacuum_eV": {"r²SCAN+rVV10": {"highest_filled": -5.23, "lowest_empty": -3.74}, "HSE06-D3(BJ)": {"highest_filled": -5.42, "lowest_empty": -3.57}}, "dipole_e_Å": -0.24}, {"state": "the arriving gas", "is": "a molecule of HBr", "lengths_Å": {"Br83–H84": 1.42}, "stiff_vibrations_per_cm": [2650], "bonded_neighbours_Å": {"Br83": "H84 1.42", "H84": "Br83 1.42"}, "hirshfeld_charges_e": {"Br83": -0.09, "H84": 0.09}, "homo_lumo_gap_eV": {"r²SCAN+rVV10": 6.77, "HSE06-D3(BJ)": 7.31}}, {"state": "the adsorbed complex", "is": "a minimum off the path, the lowest that was found with the gas whole, which may lie at another site", "energy_eV": -0.22, "lengths_Å": {"Br83–H84": 1.44, "H84–Br80": 2.45, "Br83–Br80": 3.88}, "stiff_vibrations_per_cm": [2101, 2429], "bonded_neighbours_Å": {"Br80": "Ge49 2.36", "Br83": "H84 1.44", "H84": "Br83 1.44"}, "hirshfeld_charges_e": {"Br80": -0.06, "Br83": -0.08, "H84": 0.04}, "gap_eV": {"r²SCAN+rVV10": 1.48, "HSE06-D3(BJ)": 1.85}, "dipole_e_Å": -0.39}, {"state": "the surface after the step", "is": "a minimum", "energy_eV": -0.29, "lengths_Å": {"Ge49–Br83": 2.35, "Ge42–H84": 1.54, "Br83–H84": 2.9, "Ge49–Ge42": 4.04}, "stiff_vibrations_per_cm": [2043, 2100], "bonded_neighbours_Å": {"Ge42": "H84 1.54, Ge37 2.42, Ge50 2.43, Ge34 2.45", "Ge49": "Br81 2.34, Br80 2.34, Br83 2.35, Ge41 2.55", "Br83": "Ge49 2.35", "H84": "Ge42 1.54"}, "hirshfeld_charges_e": {"Ge42": 0.03, "Ge49": 0.24, "Br83": -0.07, "H84": -0.09}, "gap_eV": {"r²SCAN+rVV10": 1.34, "HSE06-D3(BJ)": 1.73}, "band_edges_from_the_vacuum_eV": {"r²SCAN+rVV10": {"highest_filled": -5.46, "lowest_empty": -4.12}, "HSE06-D3(BJ)": {"highest_filled": -5.65, "lowest_empty": -3.92}}, "dipole_e_Å": -0.39}]}, "structures": {"about": "Positions in Å of the reacting groups and the atoms that hold them, with the vacuum along +z. The minima and saddles are r²SCAN+rVV10's. The slab is periodic in its plane, so two bonded atoms may be printed a cell apart.", "the surface before the step": "Ge34 5.64 8.53 12.71; Ge37 8.45 5.60 12.54; Ge41 4.24 4.15 14.01; Ge42 7.17 7.08 14.01; Ge49 5.70 5.62 15.30; Ge50 9.03 7.98 15.31; Br80 4.36 6.95 16.68; Br81 6.88 4.48 16.96", "the surface after the step": "Ge34 5.64 8.50 12.69; Ge37 8.50 5.63 12.43; Ge41 4.14 4.13 14.14; Ge42 7.17 7.01 13.89; Ge49 4.56 5.23 16.40; Ge50 8.95 7.95 15.25; Br80 2.37 5.41 17.21; Br81 5.52 3.76 17.94; Br83 5.42 7.33 16.99; H84 6.38 5.93 14.64"}, "run_times": ["r²SCAN+rVV10 relaxation in VASP, with the learned potential PET-MAD choosing the steps (80 atoms): 807 s on 16 vCPUs (AMD EPYC).", "r²SCAN+rVV10 single point in VASP, after a rough start in RPBE, 10 runs (80 to 84 atoms): 282 to 486 s each on 32 vCPUs (AMD EPYC).", "search for the lowest product with the learned potential PET-MAD and D3(BJ), 2 runs (82 to 84 atoms): 166 to 248 s each on 16 vCPUs (AMD EPYC).", "r²SCAN+rVV10 relaxation in VASP, with the learned potential PET-MAD choosing the steps, 9 runs (80 to 84 atoms): 383 to 669 s each on 32 vCPUs (AMD EPYC).", "r²SCAN+rVV10 relaxation of a molecule in VASP, with the learned potential PET-MAD choosing the steps (2 atoms): 61 s on 8 vCPUs (AMD EPYC).", "r²SCAN+rVV10 single point of a molecule in VASP, after a rough start in RPBE (2 atoms): 95 s on 8 vCPUs (AMD EPYC).", "relaxations with the learned potential PET-MAD and D3(BJ) (82 atoms): 119 s on 8 vCPUs (AMD EPYC).", "search for the step's paths with the learned potential PET-MAD and D3(BJ), 2 runs (84 atoms): 1,125 to 2,165 s each on 16 vCPUs (AMD EPYC, Intel Xeon).", "starts for a second search with the learned potential PET-MAD and D3(BJ), 2 runs (84 atoms): 233 to 319 s each on 8 vCPUs (AMD EPYC).", "searches for saddles and their ends with a learned potential, and not DFT, 2 runs (84 atoms): 91 to 108 s each on one shared H100.", "r²SCAN+rVV10 search for saddles and their ends in VASP, with the learned potential PET-MAD choosing the steps, 2 runs (84 atoms): 11,965 to 16,718 s each on 32 vCPUs (Intel Xeon).", "rev-vdW-DF2 single point of a molecule in VASP, after a rough start in RPBE (2 atoms): 32 s on 8 vCPUs (AMD EPYC).", "RPBE single point of a molecule in VASP, after a rough start in RPBE (2 atoms): 15 s on 8 vCPUs (AMD EPYC).", "HSE06-D3(BJ) single point of a molecule in VASP, after a rough start in RPBE (2 atoms): 23 s on 8 vCPUs (AMD EPYC).", "rev-vdW-DF2 single point in VASP, after a rough start in RPBE, 4 runs (82 to 84 atoms): 238 to 1,098 s each on 16 vCPUs (AMD EPYC, Intel Xeon).", "RPBE single point in VASP, after a rough start in RPBE, 4 runs (82 to 84 atoms): 198 to 521 s each on 16 vCPUs (AMD EPYC, Intel Xeon).", "HSE06-D3(BJ) single point in VASP, after a rough start in RPBE, 4 runs (82 to 84 atoms): 726 to 1,035 s each on 32 vCPUs (AMD EPYC).", "r²SCAN+rVV10 force constants by finite differences in VASP, 4 runs (82 to 84 atoms): 5,857 to 23,332 s each on 32 vCPUs (AMD EPYC, Intel Xeon).", "r²SCAN+rVV10 force constants by finite differences in VASP (2 atoms): 238 s on 8 vCPUs (AMD EPYC)."]}